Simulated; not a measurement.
{"formula": "C15H15NSe2", "space_group": "P-1", "property": "refractive index and optical absorption", "method": {"name": "r²SCAN+rVV10 by independent particles, moved to HSE06's gap, without excitons, local fields, phonons or spin–orbit coupling", "program": "dft", "known_error": "In our tests on three crystals of molecules or rare-gas atoms the refractive index was 6 to 9% too high, partly because their relaxed cells are denser than the measured ones."}, "notes": ["Local fields, which are strong in a molecule or a molecular ion, would lower the index most along its bonds, and can halve the birefringence.", "The onsets rest on HSE06's gap, which is too narrow in such crystals, and leave out excitons, which lower a real edge and so take back much of that error, or reverse it. In our two tests, that gap lay 0.3 and 0.4 eV above the measured edge of absorption.", "Coordinates of k are in the reciprocal axes of the conventional cell.", "The remaining notes are on the crystal's structure and ground state.", "In a crystal of molecules, the gap in r²SCAN+rVV10 was typically 35 to 45% narrower than by G₀W₀ in our tests."], "structure": {"cell": {"a": 8.255, "b": 8.909, "c": 9.431, "alpha": 100.81, "beta": 90.06, "gamma": 107.46}, "sites": [["C", "2i", 0.0309, 0.3075, 0.1074], ["C", "2i", 0.037, 0.25, 0.683], ["C", "2i", 0.1251, 0.7986, 0.4089], ["C", "2i", 0.1217, 0.14, 0.6998], ["C", "2i", 0.16, 0.2612, 0.1856], ["C", "2i", 0.1851, 0.4888, 0.3989], ["C", "2i", 0.2065, 0.1264, 0.1227], ["C", "2i", 0.2355, 0.349, 0.3225], ["C", "2i", 0.2478, 0.4597, 0.8199], ["C", "2i", 0.2799, 0.1973, 0.7749], ["C", "2i", 0.3037, 0.6325, 0.8963], ["C", "2i", 0.3242, 0.0767, 0.1917], ["C", "2i", 0.3453, 0.3595, 0.835], ["C", "2i", 0.3536, 0.2973, 0.3908], ["C", "2i", 0.398, 0.1625, 0.327], ["H", "2i", 0.0192, 0.2553, -0.0078], ["H", "2i", 0.05, 0.4705, 0.3788], ["H", "2i", 0.0568, 0.4372, 0.125], ["H", "2i", 0.0652, 0.0135, 0.6542], ["H", "2i", 0.1007, 0.7665, 0.5151], ["H", "2i", 0.1502, 0.0595, 0.0168], ["H", "2i", 0.1884, 0.9273, 0.4253], ["H", "2i", 0.2186, 0.5144, 0.5146], ["H", "2i", 0.2734, 0.6415, 1.0102], ["H", "2i", 0.3509, 0.1156, 0.7876], ["H", "2i", 0.3574, 0.9716, 0.1389], ["H", "2i", 0.4093, 0.3623, 0.4975], ["H", "2i", 0.4408, 0.6867, 0.8935], ["H", "2i", 0.469, 0.4074, 0.8931], ["H", "2i", 0.4893, 0.1259, 0.3842], ["N", "2i", 0.0992, 0.4052, 0.7436], ["Se", "2i", 0.1986, 0.7715, 0.8175], ["Se", "2i", 0.2927, 0.6931, 0.331]], "relaxed_in": "r²SCAN+rVV10", "starting_structure": "a measured one from the Crystallography Open Database"}, "values": {"refractive_index_at_long_wavelengths": 1.87, "electronic_permittivity": 3.51, "refractive_index_at_589_nm": 1.93, "refractive_index_at_589_nm_by_polarisation": {"at 33° from c": 1.72, "at 60° from b": 1.96, "at 36° from a": 2.08}, "birefringence_at_long_wavelengths": 0.322, "birefringence_at_589_nm": 0.364, "abbe_number": 22, "onset_of_direct_absorption_at_1_per_μm_eV": 3.92, "onset_above_band_gap_eV": 0.12, "onset_of_direct_absorption_at_10_per_μm_eV": 4.86, "direct_absorption_at_589_nm_per_μm": 0, "efficiency_of_an_ideal_solar_cell_0.5_μm_thick_by_direct_absorption_percent": 0.1}, "ground_state": {"method": "r²SCAN+rVV10", "program": "dft", "energy_above_hull_meV_per_atom": 176, "magnetic_order": "none"}, "notes_on_the_results": {"notes": ["Every transition is moved up by 0.87 eV, which makes the least direct gap 3.88 eV, as in HSE06. The band gap in HSE06 is 3.80 eV, and without phonons nothing is absorbed between the two.", "The transition across r²SCAN+rVV10's least direct gap, at a point near k = (−0.5, 0.08, 0.33), is weak: its Kane energy 2|p|²/m is 0.02 eV, as a mean over polarisations. The first transition at that point whose mean Kane energy is 1 eV or more lies 1.17 eV higher.", "Some polarisation reaches 1 per μm at 3.90 eV, and at 3.99 eV all of them do, a spread of 0.09 eV. The first polarisation lies at 45° from a and the last at 27° from c, 74° apart.", "Up to 11 eV, the mean ε₂, smoothed by 0.1 eV, has peaks of 6.0 at 5.6 eV, 2.4 at 6.8 eV, 2.9 at 8.4 eV and 2.8 at 9.6 eV."]}, "run_times": {"this_property": ["HSE06 single point with band energies (66 atoms, 18 k-points, bands at 7 k-points): 48 s on 32 vCPUs (Intel Xeon).", "r²SCAN+rVV10 single point with independent-particle optics (66 atoms, 36 k-points, 270 bands, k·p interpolation between the k-points): 83 s on 16 vCPUs (Intel Xeon).", "r²SCAN+rVV10 single point with independent-particle optics (66 atoms, 36 k-points, 1 k-point for the optics, 92 empty bands): 32 s on 16 vCPUs (AMD EPYC).", "Together these used 56 vCPU-minutes."]}}